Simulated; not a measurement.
{"material": "amorphous Si₇₄Y₂₆ oxide", "nominal_atomic_percent": {"O": 65.16, "Si": 25.78, "Y": 9.06}, "how_its_cells_were_made": "The learned potential PET-MAD-S 1.6 cooled 6 melts of about 100 atoms (starting temperature 3800 to 4400 K) at 83 to 96 K/ps, with its pressure corrected to DFT's, to 45% of their starting temperature, and then to 300 K in a few ps. VASP, in r²SCAN+rVV10 without spin, then relaxed each glass's atoms and volume at 0 K. Springs kept the hot anions from pairing. So fast a quench leaves more disorder than a real glass has, and the composition may really crystallise or unmix.", "cell": "Number 6 of 6. One cell's values scatter about the glass's.", "atoms_in_the_cell": {"O": 64, "Si": 26, "Y": 8}, "structure": {"method": "A learned potential's quench, last relaxed in r²SCAN+rVV10 by our DFT code.", "cubic_cell_side_angstrom": 11.381, "positions_angstrom": {"O": [[10.84, 8.9, 2.74], [3.13, 9.27, 0.65], [9.59, 1.71, 8.28], [8.26, 8.09, 3.98], [0.24, 11.13, 4.95], [5.81, 4.9, 7.49], [5.78, 7.09, 3.25], [10.66, 5.42, 6.4], [4.59, 3.53, 9.37], [10.68, 2.28, 3.22], [8.92, 11.06, 6.68], [8.36, 2.22, 2.57], [9.52, 4.57, 3.21], [7.16, 8.86, 1.71], [9.87, 7.85, 7.54], [7.31, 1.78, 7.03], [4.24, 9.12, 7.4], [1.95, 9.2, 9.53], [9.95, 9.41, 0.24], [7.82, 10.66, 11.16], [8.38, 8.49, 9.68], [8.22, 3.97, 8.14], [0.05, 11.33, 7.49], [2.84, 7.15, 10.61], [3.45, 5.91, 4.21], [7.06, 0.21, 2.03], [0.81, 8.11, 0.43], [4.12, 10.72, 5.29], [2.22, 2.39, 8.51], [1.71, 5.27, 0.69], [11.21, 2.2, 6.15], [7.4, 1.95, 9.69], [0.51, 3.95, 9.56], [1.05, 6.92, 7.38], [3.65, 8.49, 3.86], [6.62, 4.96, 10.02], [0.85, 1.31, 10.45], [2.47, 3.92, 2.75], [3.54, 6.84, 1.79], [9.18, 3.54, 0.66], [3.95, 10.81, 2.64], [9.91, 6.28, 9.63], [5.39, 10.45, 0.45], [0.83, 10.88, 1.0], [1.77, 4.14, 5.37], [2.37, 3.13, 11.25], [3.23, 5.35, 7.96], [4.14, 0.43, 7.72], [9.67, 10.69, 9.3], [2.16, 1.09, 6.25], [7.44, 0.67, 4.68], [10.16, 6.91, 1.25], [6.02, 9.6, 3.89], [9.37, 11.15, 3.21], [10.91, 7.81, 5.25], [5.75, 3.12, 0.42], [4.37, 5.26, 11.34], [3.2, 0.45, 0.22], [1.49, 1.82, 1.69], [7.69, 6.54, 8.16], [0.7, 5.63, 3.69], [0.0, 3.79, 1.46], [4.03, 2.99, 6.89], [6.3, 10.71, 6.71]], "Si": [[4.42, 9.92, 3.93], [4.67, 10.54, 6.83], [7.09, 5.09, 8.47], [9.81, 3.3, 2.19], [3.18, 1.68, 7.36], [6.87, 10.29, 1.04], [8.99, 7.27, 8.8], [0.58, 0.78, 6.18], [8.1, 2.37, 8.34], [8.98, 9.78, 10.42], [3.89, 10.61, 1.01], [9.92, 0.17, 7.98], [6.84, 8.33, 3.25], [3.1, 6.06, 0.45], [2.15, 4.94, 3.99], [7.43, 0.38, 6.28], [1.49, 2.72, 9.95], [1.61, 0.76, 0.42], [1.64, 3.56, 1.37], [5.33, 4.16, 10.68], [2.09, 8.62, 10.99], [10.8, 8.42, 1.18], [4.4, 4.22, 7.91], [8.1, 0.75, 3.2], [4.13, 7.05, 3.27], [10.97, 7.01, 6.66]], "Y": [[9.84, 9.63, 4.8], [10.18, 6.67, 3.41], [7.51, 2.08, 0.38], [0.15, 0.33, 2.85], [1.2, 4.6, 7.48], [10.74, 5.19, 11.23], [2.9, 7.73, 8.27], [10.93, 3.8, 4.82]]}}, "density": {"method": "The volume that VASP's r²SCAN+rVV10 gave after the learned potential's quench.", "known_error": "It was 4% from the measured density (root mean square) in 45 oxide glasses and dense films.", "g_per_cm3": 2.78}, "thermal_conductivity": {"method": "Calculated by the harmonic theory of Allen and Feldman, in r²SCAN+rVV10 without spin, by our plane-wave PAW DFT code. That relaxed the cell's atoms again at its volume, to 0.003 eV/Å, and found its force constants by perturbation theory, at 500 eV and Γ. They were interpolated to 4×4×4 wavevectors, with the long-ranged forces of the Born charges. A mode's diffusivity sums its couplings to the others by the heat flux, and we gave that sum's delta function a Gaussian's standard deviation of 1.4 meV, which is four spacings of the lower half of the modes. The modes have Bose–Einstein statistics, and the structure is frozen at every temperature. Anharmonicity, the long free paths of sound waves, any electrons' heat and a film's interfaces are left out.", "known_error": "It usually reads low, and it failed its check on films. For about 55 bulk oxide glasses at room temperature, it gave a median 0.8 of the measured value, and 0.65 to 1.1 for eight in ten. About a quarter of those were measured as diffusivities, which we multiplied by our own heat capacities. For 19 oxide and nitride films the median was 0.8 too, but that range was 0.5 to 1.6, and it predicted the changes between one laboratory's films no better than assuming none. In–Zn and In–Ga–Zn oxides read 0.45 to 0.75, and no oxide of Hf or Zr could be checked. Other temperatures are nearly unchecked, and the cold values can be much lower still, as Si₃N₄'s was at 100 K.", "at_300_k_w_per_m_k": 0.705, "along_x_y_and_z_at_300_k_w_per_m_k": [0.731, 0.684, 0.7], "by_temperature_w_per_m_k": {"100 K": 0.37, "150 K": 0.5, "200 K": 0.59, "250 K": 0.656, "300 K": 0.705, "400 K": 0.773, "500 K": 0.816, "600 K": 0.844}}, "dielectric_response": {"method": "Perturbation theory in r²SCAN+rVV10 by our DFT code, on a shifted 2×2×2 mesh, with the ions' part from the harmonic modes at Γ. One soft mode can dominate that part in a cell.", "known_error": "These weren't themselves checked against measurements. In 356 oxide cells both constants were a median 2% above those of a method in VASP, whose static constant erred by about 25% against measured oxides. That one was 1.6 to 1.8 times too high for five of nine films with much La or Zr, and only 0.4 to 0.6 of the four highest measured constants, those of Nb₂O₅, SrTa₂O₆, LaLuO₃ and a bismuth borate.", "electronic_dielectric_constant": 2.42, "static_dielectric_constant": 6.01, "mean_born_charges_e": {"O": -1.74, "Si": 3.21, "Y": 3.45}}, "run_times": ["r²SCAN+rVV10 relaxation, perturbation theory with a field and Allen–Feldman sums in our DFT code (98 atoms): 499 s on 16 vCPUs (AMD EPYC)."]}